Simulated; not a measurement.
{"formula": "LiCdScF6", "space_group": "P-31c", "property": "electric field gradients and quadrupole couplings", "method": {"name": "r²SCAN", "program": "dft", "known_error": "In our tests on 74 crystals, 83 quadrupole couplings of various elements lay typically 10% from the measured ones, and within 25% four times in five, though small ones can be far off."}, "notes": ["The gradients are for atoms at rest. Vzz is the tensor's principal value of largest size. A coupling is the size of eQVzz/h, for the isotope's tabulated quadrupole moment Q (Stone, IAEA, INDC(NDS)-0833, 2021).", "The remaining notes are on the crystal's structure and ground state.", "The gap of a halide in r²SCAN is typically 25 to 35% too narrow, by our tests."], "structure": {"cell": {"a": 5.216, "c": 9.595}, "sites": [["Li", "2c", "1/3", "2/3", 0.25], ["Cd", "2b", 0, 0, 0], ["Sc", "2d", "2/3", "1/3", 0.25], ["F", "12i", 0.0005, 0.3502, 0.6362]], "relaxed_in": "r²SCAN", "starting_structure": "a calculated one from the Alexandria database"}, "values": {"sites": {"Li": {"Vzz_1e21_V_per_m2": -0.048, "asymmetry": 0.0, "isotope": "7Li", "quadrupole_coupling_size_MHz": 0.047, "highest_NQR_line_MHz": 0.023}, "Cd": {"Vzz_1e21_V_per_m2": -0.49, "asymmetry": 0.0}, "Sc": {"Vzz_1e21_V_per_m2": 1.6, "asymmetry": 0.0, "Vzz_axis": "along c", "isotope": "45Sc", "quadrupole_coupling_size_MHz": 8.53, "highest_NQR_line_MHz": 1.83}, "F": {"Vzz_1e21_V_per_m2": 5.22, "asymmetry": 0.66}}}, "ground_state": {"method": "r²SCAN", "program": "dft", "energy_above_hull_meV_per_atom": 21, "magnetic_order": "none"}, "run_times": {"this_property": ["r²SCAN single point with electric field gradients (18 atoms, 196 k-points): 14 s on 4 vCPUs (Intel Xeon)."]}}